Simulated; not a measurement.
{"formula": "SnBi2As3", "space_group": "I4/mmm", "property": "Bader charges", "method": {"name": "r²SCAN+rVV10, with Bader's analysis of the density", "program": "our DFT code", "known_error": "In our tests on over 100 crystals, our DFT code's and VASP's mean charges of an element differed by 0.01 e in the median, and by about 0.3 e at most, in perchlorates, where our DFT code's match a calculation with all the electrons."}, "notes": ["A Bader charge is not an oxidation state: in a salt it's usually smaller, and in an alloy it also counts how the atoms share the space.", "Our own script averages the atoms' charges, and gives any maximum of the density on a bond between two like atoms of a non-metal or metalloid to those atoms.", "Electrons between the atoms, as in an electride, count as an atom's unless the density has a maximum there.", "The values leave out spin–orbit coupling."], "values": {"mean_charges_e": {"Sn": 0.72, "Bi": 0.68, "As": -0.69}, "mean_basin_volumes_Å3": {"Sn": 23.0, "Bi": 25.7, "As": 26.4}}, "structure": {"cell": {"a": 4.166, "c": 17.678}, "sites": [["Sn", "2a", 0, 0, 0], ["Bi", "4e", 0, 0, 0.3338], ["As", "2b", 0, 0, 0.5], ["As", "4e", 0, 0, 0.1629]], "relaxed_in": "r²SCAN+rVV10", "starting_structure": "a calculated one from the Alexandria database"}, "ground_state": {"method": "r²SCAN+rVV10", "program": "our DFT code", "energy_above_hull_meV_per_atom": 52, "magnetic_order": "none"}, "notes_on_the_results": {"notes": ["The remaining notes are on the crystal's structure and ground state.", "Spin–orbit coupling takes the ground state's density of states at the Fermi level from 0.39 to 0.52 per eV per atom."]}, "run_times": {"this_property": ["Our DFT code, r²SCAN+rVV10 single point with Bader charges (6 atoms, 576 k-points): 18 s on 4 vCPUs (AMD EPYC)."]}}